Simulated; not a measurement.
{"formula": "Ca2MgO3", "space_group": "P-3m1", "property": "vacancy", "of": {"defect": "O vacancy", "site": ["O", "2d", "1/3", "2/3", 0.8536], "charge": 0}, "method": {"name": "r²SCAN supercell, relaxed in a fixed cell", "program": "dft", "known_error": "In 25 pure metals the vacancy's energy was 0.3 eV from the measured one on average and up to 1.1 eV off, and O's in twelve oxides 0.8 eV and up to 1.9; no alloy or metallic compound was checked, and of magnetic compounds only two oxides, whose O vacancies were 0.3 and 0.9 eV too high."}, "notes": ["It is in a supercell of 72 atoms that repeats every 10.3 Å.", "In the compound the chemical potential of O is at most its element's, and wherever it is lower, the vacancy costs less by as much.", "Only the neutral defect was calculated, though in a crystal with a gap a charged one may cost less.", "An element's sites are numbered in the order in which the structure lists them.", "The remaining notes are on the crystal's structure and ground state.", "The gap in r²SCAN is typically 20 to 30% too narrow, by our tests."], "structure": {"cell": {"a": 3.257, "c": 7.999}, "sites": [["Ca", "2d", "1/3", "2/3", 0.323], ["Mg", "1a", 0, 0, 0], ["O", "1b", 0, 0, 0.5], ["O", "2d", "1/3", "2/3", 0.8536]], "relaxed_in": "r²SCAN", "starting_structure": "a calculated one from the Open Quantum Materials Database"}, "values": {"formation_energy_with_its_atom_put_in_its_element_eV": 7.13, "the_same_with_no_atom_moved_eV": 7.21, "element_as": "O₂ molecules", "change_of_net_moment_muB": 0.0}, "ground_state": {"method": "r²SCAN", "program": "dft", "energy_above_hull_meV_per_atom": 80, "magnetic_order": "none"}, "notes_on_the_results": {"notes": ["Of the sites that DFT relaxed, the cheapest is O2.", "Relaxing moves the nearest atoms: 3 Mg by 0.06 Å outwards; 3 Ca by 0.04 Å outwards.", "The crystal's gap in r²SCAN is 4.60 eV, and the vacancy leaves 2.0 electrons in it, about 2.9 eV above the valence band.", "A learned potential (PET-OMat) gave DFT its first guesses, and found no other low minimum by pushing the atoms around this vacancy. Also relaxed: O1, 0.35 eV higher (its largest move is Ca's 0.04 Å and its highest filled level lies about 3.3 eV above the valence band)."]}, "run_times": {"this_property": ["The learned potential PET-OMat, relaxations of a supercell with a vacancy (71 atoms, 2 defect positions): 34 s on 16 vCPUs (AMD EPYC).", "r²SCAN relaxation in a fixed cell, 3 runs (9 k-points): from 12 s (71 atoms, 5 steps) to 30 s (72 atoms, 4 steps) on 16 vCPUs (AMD EPYC), summing to 59 s.", "r²SCAN single point, 5 runs (71 atoms): from 15 s to 29 s (both of those: 9 k-points, spin-polarised) on 16 vCPUs (AMD EPYC), summing to 1.8 min.", "r²SCAN single point, 4 runs: from 5 s (6 atoms, 108 k-points) to 36 s (71 atoms, 9 k-points) on 4 vCPUs (AMD EPYC), summing to 74 s.", "Together these used 58 vCPU-minutes.", "Its runs, timed or not, include those on the perfect crystal, but not any shared ones behind its element's energy."]}}